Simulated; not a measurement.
{"formula": "C14H14BrF3O2", "space_group": "P-1", "property": "spin–orbit splittings at the band edges", "method": {"name": "r²SCAN with spin–orbit coupling", "program": "dft", "known_error": "In our tests on 11 semiconductors with no atom heavier than tellurium, r²SCAN's split-off energies were typically 5% under the measured ones (in Carrier and Wei, arXiv:cond-mat/0403409), while its gaps are usually too narrow, and its spin splittings have had only one test against measurement (Sakano et al., arXiv:1205.3005)."}, "notes": ["The bands, and so the gap, were made self-consistent with spin–orbit coupling, with no atom moved.", "The crystal has an inversion, which with time reversal keeps every level twofold, so no band's spins are split.", "Coordinates of k are in the reciprocal axes of the conventional cell.", "The remaining notes are on the crystal's structure and ground state.", "In a crystal of molecules, the gap in r²SCAN+rVV10 was typically 35 to 45% narrower than by G₀W₀ in our tests."], "structure": {"cell": {"a": 7.963, "b": 8.962, "c": 10.384, "alpha": 95.22, "beta": 111.57, "gamma": 104.5}, "sites": [["C", "2i", 0.0023, 0.0849, 0.293], ["C", "2i", 0.0258, 0.3776, 0.8394], ["C", "2i", 0.0257, 0.5277, 0.2588], ["C", "2i", 0.0962, 0.5409, 0.681], ["C", "2i", 0.107, 0.6971, 0.0966], ["C", "2i", 0.107, 0.0393, 0.2067], ["C", "2i", 0.1412, 0.1571, 0.4438], ["C", "2i", 0.2031, 0.3542, 0.8767], ["C", "2i", 0.2308, 0.9464, 0.2839], ["C", "2i", 0.2711, 0.5146, 0.7201], ["C", "2i", 0.2751, 0.9506, 0.4218], ["C", "2i", 0.2833, 0.8297, 0.2031], ["C", "2i", 0.3273, 0.4222, 0.8177], ["C", "2i", 0.3896, 0.9126, 0.1189], ["H", "2i", 0.005, 0.9685, 0.1035], ["H", "2i", 0.0318, 0.7443, 0.0069], ["H", "2i", 0.0709, 0.8319, 0.7515], ["H", "2i", 0.0558, 0.613, 0.6039], ["H", "2i", 0.1055, 1.019, 0.7082], ["H", "2i", 0.0731, 0.1876, 0.5118], ["H", "2i", 0.1632, 0.5087, 0.2892], ["H", "2i", 0.1602, 0.6105, 0.0565], ["H", "2i", 0.1906, 0.1444, 0.1862], ["H", "2i", 0.247, 0.2822, 0.9537], ["H", "2i", 0.2512, 0.2628, 0.4493], ["H", "2i", 0.3478, 0.8751, 0.4799], ["H", "2i", 0.4635, 0.4021, 0.846], ["H", "2i", 0.5237, 0.8349, 0.354], ["O", "2i", 0.2352, 0.0472, 0.5081], ["O", "2i", 0.4044, 0.7556, 0.2915], ["Br", "2i", 0.4362, 0.6061, 0.635], ["F", "2i", 0.2887, 0.9867, 0.027], ["F", "2i", 0.4315, 0.8093, 0.0425], ["F", "2i", 0.446, 0.9792, 0.7941]], "relaxed_in": "r²SCAN+rVV10", "starting_structure": "a measured one from the Crystallography Open Database"}, "values": {"r²SCAN_gap_without_the_coupling_eV": 3.86, "r²SCAN_gap_with_the_coupling_eV": 3.86, "valence_top_at": "zone-boundary point k = (0.5, −0.5, 0)", "conduction_bottom_at": "zone-boundary point k = (0, 0, 0.5)", "valence_spin_splitting_meV": 0, "valence_spin_splitting_coefficient_α_eV_Å": 0, "conduction_spin_splitting_meV": 0, "conduction_spin_splitting_coefficient_α_eV_Å": 0}, "ground_state": {"method": "r²SCAN+rVV10", "program": "dft", "energy_above_hull_meV_per_atom": 226, "magnetic_order": "none"}, "notes_on_the_results": {"notes": ["Without the coupling, neither edge is a threefold level that lies clear of the other bands, so no split-off energy is given.", "The remaining notes are on the crystal's structure and ground state.", "Its volume ends 9% smaller and its cell's b ends 6% shorter than in the measured structure from which it began. The calculation leaves out thermal and zero-point expansion."]}, "run_times": {"this_property": ["r²SCAN single point, 2 runs (68 atoms): 14 s (72 k-points) and 15 s (18 k-points) on 16 vCPUs.", "r²SCAN single point with band energies, 2 runs (68 atoms, 18 k-points): 48 s (bands at 44 k-points) and 55 s (bands at 78 k-points) on 16 vCPUs (Intel Xeon).", "r²SCAN+SOC single point with band energies (68 atoms, 18 k-points, with a search for the band edges over many further k-points): 33 s on 16 vCPUs (Intel Xeon).", "Together these used 44 vCPU-minutes."]}}